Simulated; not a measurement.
{"formula": "Ba5(PO4)3Br", "space_group": "P6_3/m", "property": "refractive index and optical absorption", "method": {"name": "r²SCAN by independent particles, moved to HSE06's gap, without excitons, local fields, phonons or spin–orbit coupling", "program": "dft", "known_error": "In our tests on 54 crystals with direct gaps over 1.2 eV, it missed the refractive index measured below the gap by 3% on average, while Abbe numbers were about a quarter too high, and absorption near the edge was often only half the measured."}, "notes": ["The onsets share the error of HSE06's gap. In our tests on 19 crystals other than halides to which it gave over 6 eV, HSE06 missed the measured gap, mostly an edge of absorption, by 0.65 eV on average, and was usually too narrow.", "The remaining notes are on the crystal's structure and ground state.", "The gap in r²SCAN is typically 20 to 30% too narrow, by our tests."], "structure": {"cell": {"a": 10.384, "c": 7.681}, "sites": [["Ba", "4f", "1/3", "2/3", 0.0017], ["Ba", "6h", 0.0147, 0.2678, 0.25], ["P", "6h", 0.4096, 0.3703, 0.25], ["O", "6h", 0.131, 0.653, 0.25], ["O", "6h", 0.5397, 0.1221, 0.25], ["O", "12i", 0.0892, 0.3598, 0.5862], ["Br", "2b", 0, 0, 0]], "relaxed_in": "r²SCAN", "starting_structure": "a measured one from the Crystallography Open Database"}, "values": {"refractive_index_at_long_wavelengths": 1.72, "electronic_permittivity": 2.97, "refractive_index_at_589_nm": 1.74, "refractive_index_at_589_nm_by_polarisation": {"across c": 1.74, "along c": 1.75}, "birefringence_at_long_wavelengths": 0.008, "birefringence_at_589_nm": 0.008, "abbe_number": 59, "onset_of_direct_absorption_at_1_per_μm_eV": 6.99, "onset_above_band_gap_eV": 0.27, "onset_of_direct_absorption_at_10_per_μm_eV": 7.33, "direct_absorption_at_589_nm_per_μm": 0, "efficiency_of_an_ideal_solar_cell_0.5_μm_thick_by_direct_absorption_percent": 0.0}, "ground_state": {"method": "r²SCAN", "program": "dft", "energy_above_hull_meV_per_atom": 0, "magnetic_order": "none"}, "notes_on_the_results": {"notes": ["Every transition is moved up by 0.91 eV, which makes the least direct gap 6.77 eV, as in HSE06. The band gap in HSE06 is 6.72 eV, and without phonons nothing is absorbed between the two.", "The transition across r²SCAN's least direct gap, at Γ, is weak: its Kane energy 2|p|²/m is 0.09 eV, as a mean over polarisations (0.00 across c and 0.27 along c). That is summed over the 3 transitions within about 0.03 eV of the lowest. The first transition at that point whose mean Kane energy is 1 eV or more lies 0.61 eV higher.", "Some polarisation reaches 1 per μm at 6.93 eV, and at 7.13 eV all of them do, a spread of 0.21 eV. By axis, it is first reached at 7.13 eV across c and 6.93 eV along c.", "Up to 14 eV, the mean ε₂, smoothed by 0.1 eV, has peaks of 4.4 at 9.8 eV and 3.0 at 12.5 eV."]}, "run_times": {"this_property": ["HSE06 single point with band energies (42 atoms, 12 k-points, bands at 4 k-points): 56 s on 16 vCPUs (AMD EPYC).", "r²SCAN single point with independent-particle optics (42 atoms, 36 k-points, 348 bands, k·p interpolation between the k-points): 64 s on 16 vCPUs (AMD EPYC).", "r²SCAN single point with independent-particle optics (42 atoms, 36 k-points, 1 k-point for the optics, 146 empty bands): 28 s on 16 vCPUs (AMD EPYC).", "Together these used 39 vCPU-minutes."]}}